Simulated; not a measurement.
{"formula": "Ba4Bi2O", "space_group": "I4mm", "property": "point defect", "of": {"defect": "interstitial H"}, "method": {"name": "DD-RSH-CAM supercell at one k-point, with the atoms held where r²SCAN+rVV10 left them after a search in PBEsol, and corrected for its size", "program": "VASP 6.6.1, with our DFT code for the band gap and the permittivities, our DFT code for the step to the valence-band top, and pydefect 0.10.1 for the correction", "known_error": "Hydrogen's levels were 0.13 eV from measured ones on average in eight semiconductors. Any check of this hybrid's levels against measurement, here or in the notes, used r²SCAN's step from the supercell's highest filled level to the valence-band top. None was repeated with the hybrid's own step, which is used here. That step is calculated in our DFT code, and is taken to be the same in VASP."}, "notes": ["Charges from +1 to −1 were calculated, in a supercell of 56 atoms whose images lie 10.5 Å apart. There, at one mean-value k-point, away from Γ, VASP relaxed eleven defect structures with PBEsol, and then, with r²SCAN+rVV10, the best at each charge that the defect held. A relaxation stops, often at its first step in the second functional, once it is predicted to gain under 4 meV more in the first or 8 meV in the second, and that gain is counted. One that runs out of steps may have up to 50 meV left. The size correction (after Kumagai and Oba) uses a static permittivity of 19 to 24 by axis.", "Only its likeliest places were calculated, so a lower one may have been missed. Only the nearest neighbours are listed, so longer bonds may be left out.", "In our tests on nine oxides of Zn, Cd or main-group metals, DD-RSH-CAM's gap was always wider than the measured one, by 0.7 eV on average. So this gap may be too wide, and levels may lie nearer one edge or both than is given.", "The remaining notes are on the crystal's structure and ground state.", "The ground state's two gaps alone don't show whether spin–orbit coupling has inverted the bands.", "Without spin–orbit coupling, the gap in r²SCAN+rVV10 of a compound of Pb, Bi or Po can be far wider than the real one, as it is in PbTe and Bi₂Te₃.", "With spin–orbit coupling a gap in r²SCAN+rVV10 is usually too narrow, unless the bands are inverted, so it needn't be nearer the real one than the gap without."], "values": {"host_band_gap_eV": 1.12, "stable_charges": [1, -1], "transition_levels": [{"charges": "+1/-1", "above_valence_band_eV": 0.66, "below_conduction_band_eV": 0.45}]}, "structure": {"cell": {"a": 5.26, "c": 18.766}, "sites": [["Ba", "2a", 0, 0, 0], ["Ba", "2a", 0, 0, 0.3436], ["Ba", "4b", 0, 0.5, 0.1632], ["Bi", "2a", 0, 0, 0.5276], ["Bi", "2a", 0, 0, 0.8023], ["O", "2a", 0, 0, 0.144]], "relaxed_in": "r²SCAN+rVV10", "starting_structure": "a calculated one from the Materials Project"}, "ground_state": {"method": "r²SCAN+rVV10", "program": "our DFT code", "energy_above_hull_meV_per_atom": 0, "magnetic_order": "none"}, "notes_on_the_results": {"notes": ["VASP then ran DD-RSH-CAM on three of the defect's structures and on the perfect cell, with the atoms held. Those are the states that were stable in r²SCAN or might become so, and the hybrid hasn't tested any other charge. The valence-band top is the perfect cell's highest level, moved by DD-RSH-CAM's own step from its k-point to the true top, and the gap of 1.1 eV is DD-RSH-CAM's by our DFT code. These values leave out spin–orbit coupling, which narrows the ground state's gap by 0.52 eV. The step from the perfect cell's highest filled level to the valence-band top is 0.42 eV, by two DD-RSH-CAM runs in our DFT code on r²SCAN+rVV10's structures: the perfect supercell at its one k-point, and the crystal's own cell on a k-mesh. Having only one k-point shifts that level, usually downwards through the exact exchange, and counting the step from it cancels that error. DD-RSH-CAM's share of exact exchange falls from 100% at short range to 11% at long range, which is the inverse of the crystal's electronic permittivity, and is half way between at 0.4 Å.", "As the Fermi level rises through the gap, the defect's charge goes from +1 to −1. (+1/−1) lies 0.66 eV above the valence-band top and 0.45 eV below the conduction-band bottom. It takes more than one electron at once (negative U), and there the charge 0 lies 0.45 eV higher by a hydrogen-like estimate.", "Counting from the valence-band top, the study from r²SCAN+rVV10's energies, in HSE06's gap of 1.1 eV, has (+1/−1) at 0.32 eV. That puts (+1/−1) 0.75 eV below HSE06's conduction-band bottom. That study's figures are by VASP.", "At a charge of +1, it has 1 O at 0.98 Å. At a charge of −1, it has 4 Ba at 2.68 to 2.81 Å."]}, "run_times": {"this_property": ["Our DFT code, r²SCAN DFPT permittivity and Born charges with their ground state (7 atoms, 100 k-points, 600-point k-mesh for the density and further k-points of its own for the field's response): 94 s on 4 vCPUs (AMD EPYC 9R45).", "Our DFT code, RPA@r²SCAN dielectric matrix at one q-point with its ground state (7 atoms, 9 k-points, 1,083 empty bands, 150 eV screening cutoff): 38 s on 16 vCPUs (AMD EPYC).", "Our DFT code, DD-RSH-CAM single point (7 atoms, 75 k-points): 40 s on 16 vCPUs (AMD EPYC).", "Our DFT code, DD-RSH-CAM's screened stand-in single point with band energies (7 atoms, 75 k-points, bands at 1 k-point): 74 s on 16 vCPUs (AMD EPYC).", "Our DFT code, r²SCAN single point, 2 runs (7 atoms): 6 s (36 k-points) and 18 s (147 k-points) on 4 vCPUs (Intel Xeon).", "Our DFT code, r²SCAN single point with band energies, 2 runs (7 atoms, 100 k-points): 8 s (bands at 3 k-points) and 15 s (bands at 59 k-points) on 4 vCPUs.", "Our DFT code, HSE06 single point with band energies (7 atoms, 75 k-points, bands at 1 k-point): 65 s on 16 vCPUs (AMD EPYC).", "Our DFT code, r²SCAN single point with band energies (7 atoms, 64 k-points, bands at 4 k-points): 9 s on 4 vCPUs (AMD EPYC).", "Our DFT code, r²SCAN DFPT Γ-point phonons, permittivity and Born charges with their ground state (7 atoms, 100 k-points, 600-point k-mesh for the density and further k-points of its own for the field's response): 52 s on 16 vCPUs (AMD EPYC).", "pydefect, finite-size charge corrections, 17 runs: 2 to 5 s each on 4 vCPUs, summing to 44 s.", "Our DFT code, DD-RSH-CAM single point of the perfect supercell for the step to the valence-band top (56 atoms, 1 k-point): 1.8 min on 16 vCPUs (Intel Xeon).", "Our DFT code, DD-RSH-CAM single point with band edges for the step to the valence-band top (7 atoms, 75 k-points): 90 s on 16 vCPUs (Intel Xeon).", "Its runs, timed or not, include those on the perfect crystal, and the semilocal search for the defect's structures."]}}